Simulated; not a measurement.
{"formula": "YSn2", "space_group": "Cmmm", "property": "orbital make-up of the electronic states", "method": {"name": "r²SCAN, with Löwdin's projections of the states", "program": "our DFT code", "known_error": "In our tests on 61 crystals, our DFT code and VASP agreed within 0.05 eV on a centre and 1 point on a share nine times in ten, but another choice of orbitals often changes a share by 10 to 60% of itself, and typically moves a centre by 0.1 eV, or by 0.3 for an early metal's d and 0.7 for a metal's p."}, "notes": ["Our DFT code projects the states on free atoms' orbitals, made orthogonal by Löwdin's method, and our own script averages over energy, so counts and shares are approximate.", "A shell's centre is the mean energy of the middle 80% of its filled states, over all its element's atoms, and its marks are the means around their 10% and 90% points. Its count includes its share of the bonds, so a formally empty shell has one too.", "Energies are from the Fermi level, and states are counted down to −17 eV. A shell may have gaps between its marks, so its centre is a mean and needn't be a level. Weight in a distant band can pull a mark far out, and the centre too.", "Densities of states are of both spins, and are converged to about 5%, except beside narrow peaks and in dips. Those at the Fermi level are averaged over about 0.1 eV, so beside a steep edge they take in its tail.", "The rest of the states lies in shells that aren't named, such as most elements' outer s, or in no orbital, as between the atoms. Most metals' empty p shells aren't projected on, so their neighbours' counts and shares take in part of that weight.", "The d shell of Y is wide enough to take in part of the neighbours' states, so its weight in the filled states and at the Fermi level can be too high.", "These states are calculated without spin–orbit coupling, which would split Sn 5p."], "values": {"filled_shells": {"Y 4d": {"electrons_per_atom": 2.2, "centre_eV": -2.25, "lower_mark_eV": -7.0, "upper_mark_eV": -0.5}, "Sn 5s": {"electrons_per_atom": 1.4, "centre_eV": -7.24, "lower_mark_eV": -9.5, "upper_mark_eV": -3.1}, "Sn 5p": {"electrons_per_atom": 2.7, "centre_eV": -2.62, "lower_mark_eV": -6.8, "upper_mark_eV": -0.7}}, "states_at_the_fermi_level_per_eV_per_atom": 0.37, "mean_states_per_eV_per_atom_in_ranges_from_the_fermi_level": {"−1.5 to 0 eV": 0.59, "−0.3 to 0 eV": 0.38, "0 to 0.3 eV": 0.42, "0 to 1.5 eV": 0.38}, "shares_at_the_fermi_level_percent": {"Sn 5p": 52, "Y 4d": 38, "Sn 5s": 6, "the rest": 3}, "states_at_the_fermi_level_per_eV_per_atom_of_its_element": {"Y 4d": 0.42, "Sn 5s": 0.034, "Sn 5p": 0.29}}, "structure": {"cell": {"a": 4.382, "b": 16.324, "c": 4.423}, "sites": [["Y", "4i", 0, 0.3555, 0], ["Sn", "2a", 0, 0, 0], ["Sn", "2c", 0.5, 0, 0.5], ["Sn", "4j", 0, 0.1884, 0.5]], "relaxed_in": "r²SCAN", "starting_structure": "a calculated one from the Alexandria database"}, "ground_state": {"method": "r²SCAN", "program": "our DFT code", "energy_above_hull_meV_per_atom": 25, "magnetic_order": "none"}, "notes_on_the_results": {"notes": ["Within 1.5 eV of the Fermi level the density of states, per eV and atom and averaged over about 0.1 eV, is highest (0.71) at the lower end of that range. Within 1.5 eV of the Fermi level it is lowest (0.30) at +0.85 eV.", "The remaining notes are on the crystal's structure and ground state.", "The crystal lies 25 meV per atom above another structure of this formula, one from the Materials Project in space group Cmcm."]}, "run_times": {"this_property": ["Our DFT code, r²SCAN single point with density of states (6 atoms, 648 k-points, 3,840-point k-mesh for the density of states): 49 s on 16 vCPUs (Intel Xeon)."]}}